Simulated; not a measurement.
{"formula": "HoVO4", "space_group": "I4_1/amd", "property": "the elastic constants, and the bulk, shear and Young's moduli", "method": {"name": "small strains, starting from the crystal as relaxed in BLYP", "program": "our DFT code", "run_in": "BLYP", "as_run": ["Our DFT code strained the relaxed crystal, in BLYP."], "in_general": "The cell is strained slightly along each independent direction, its atoms are relaxed, and the elastic constants are read from the stresses, in the ground state's own method and magnetic order. The moduli are Hill's means for a dense polycrystal at 0 K. They say how a perfect crystal gives at first, and nothing of when it yields or breaks. Our DFT code, VASP or ABINIT gives the forces and stresses, and our own scripts fit the constants to them. Outside our DFT code they also relax the atoms, and they correct VASP's stress for its cutoff.", "caveats": ["Our PAW files hold the 4f electrons of Ho in the core, as those of a trivalent ion, so its 4f moments and levels are left out unless a method treats that shell by name."]}, "notes": ["Our DFT code strained the relaxed crystal, in BLYP."], "structure": {"origin_choice": 2, "cell": {"a": 7.225, "c": 6.355}, "sites": [["Ho", "4a", 0, 0.75, 0.125], ["V", "4b", 0, 0.25, 0.375], ["O", "16h", 0, 0.066, 0.201]], "relaxed_in": "BLYP", "starting_structure": "a measured one from the Crystallography Open Database"}, "values": {"bulk_modulus_in_GPa": 124, "shear_modulus_in_GPa": 50, "Young's_modulus_in_GPa": 133}, "notes_on_the_results": {"notes": ["Elastic constants in GPa (atoms relaxed under strains of about 1%, x along a and y in the plane of a and b): C₁₁ = 223, C₁₂ = 42.2, C₁₃ = 80.2, C₃₃ = 285, C₄₄ = 44.4, C₆₆ = 21.1.", "A polycrystal, by Hill's mean: bulk modulus 124 GPa, shear modulus 50.3 GPa, Young's modulus 133 GPa, Poisson's ratio 0.32."]}, "run_times": {"this_calculation": ["Our DFT code, BLYP relaxation in a fixed cell for the elastic constants, 2 runs (12 atoms, 5×5×5 k-mesh, 6 steps): 15 to 33 s each on 16 vCPUs (Intel Xeon).", "Our DFT code, BLYP relaxation in a fixed cell for the elastic constants, 2 runs (12 atoms, 5×5×5 k-mesh): 22 s (3 steps) and 29 s (4 steps) on 4 vCPUs (Intel Xeon).", "Together these used 16 vCPU-minutes."]}}